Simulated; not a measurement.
{"formula": "MgPd4Sn5", "space_group": "C2/m", "property": "electric field gradients and quadrupole couplings", "method": {"name": "r²SCAN", "program": "our DFT code", "known_error": "In our tests on 74 crystals, 83 quadrupole couplings of various elements lay typically 10% from the measured ones, and within 25% four times in five, though small ones can be far off."}, "notes": ["The gradients are for atoms at rest. Vzz is the tensor's principal value of largest size. A coupling is the size of eQVzz/h, for the isotope's tabulated quadrupole moment Q (Stone, IAEA, INDC(NDS)-0833, 2021). A site's number counts its element's sites in the structure's order.", "Spin–orbit coupling is left out, which can move the gradients at and beside Sn. In our tests it moved some heavy elements' by next to nothing, and Bi's in Bi₂Se₃ by over half."], "caution": "Some of these results are doubtful; see the notes after them.", "structure": {"cell": {"a": 13.605, "b": 4.513, "c": 6.665, "beta": 91.83}, "sites": [["Mg", "2a", 0, 0, 0], ["Pd", "4i", 0.1627, 0, 0.7568], ["Pd", "4i", 0.4995, 0, 0.2351], ["Sn", "2c", 0, 0, 0.5], ["Sn", "4i", 0.332, 0, 0.5109], ["Sn", "4i", 0.3329, 0, 0.9888]], "relaxed_in": "r²SCAN", "starting_structure": "a calculated one from the Alexandria database"}, "values": {"sites": {"Mg": {"Vzz_1e21_V_per_m2": 2.21, "asymmetry": 0.08, "Vzz_axis": "at 71° to its shortest bond (to Pd)", "isotope": "25Mg", "quadrupole_coupling_size_MHz": 10.6, "highest_NQR_line_MHz": 3.18}, "Pd1": {"Vzz_1e21_V_per_m2": 1.29, "asymmetry": 0.2, "isotope": "105Pd", "quadrupole_coupling_size_MHz": 20.6, "highest_NQR_line_MHz": 6.13}, "Pd2": {"Vzz_1e21_V_per_m2": 0.83, "asymmetry": 0.59, "isotope": "105Pd", "quadrupole_coupling_size_MHz": 13.2, "highest_NQR_line_MHz": 3.73}, "Sn1": {"Vzz_1e21_V_per_m2": -13.1, "asymmetry": 0.47}, "Sn2": {"Vzz_1e21_V_per_m2": -2.79, "asymmetry": 0.96}, "Sn3": {"Vzz_1e21_V_per_m2": -10.4, "asymmetry": 0.42}}}, "ground_state": {"method": "r²SCAN", "program": "our DFT code", "energy_above_hull_meV_per_atom": 64, "magnetic_order": "none"}, "notes_on_the_results": {"notes": ["The gradient at Pd1 and Pd2 is what is left of large parts that cancel. In our repeats of gradients over 0.3 × 10²¹ V/m² that passed our other checks, our DFT code's and VASP's sizes differed by over a quarter at 3 of 36 sites of Pd and 12 of 55 of Pt.", "At Pd1, Pd2, Sn1, Sn2 and Sn3, a coarser mesh of k-points may change the gradient by up to a quarter, or by 0.04 × 10²¹ V/m² where it is small.", "Where the asymmetry is near 1, Vzz's sign and axis say little."]}, "run_times": {"this_property": ["Our DFT code, r²SCAN single point with electric field gradients, 2 runs (10 atoms): 40 s (960 k-points) and 43 s (1,944 k-points) on 16 vCPUs."]}}